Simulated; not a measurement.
{"property": "capture of carriers at a defect's level", "host": "crystalline InGaZnO₄, with Ga and Zn ordered in rows", "formula": "InGaZnO4", "space_group": "P2/m", "defect": "Ga on a site of Zn next to a vacancy of Zn", "symbol": "Ga_Zn–v_Zn", "level": "(+2/+1)", "series": ["Capture at the levels of Ga_Zn–v_Zn in crystalline InGaZnO₄, with Ga and Zn ordered in rows", "Capture at the (+2/+1) level of Ga_Zn in crystalline InGaZnO₄, with Ga and Zn ordered in rows, alone and with a neighbouring defect", "Capture at the (+2/+1) level of v_Zn in crystalline InGaZnO₄, with Ga and Zn ordered in rows, alone and with a neighbouring defect"], "method": "Every value is calculated by DFT, and not measured, in our plane-wave PAW DFT code. Each is under its method's name: the screened hybrid HSE06; DD-r²SCAN, which is r²SCAN with a share of 1/ε∞ = 0.247 of unscreened exact exchange; the middle-range hybrid HISS; or plain r²SCAN, whose gap is too narrow. The cell has 168 sites, on r²SCAN's lattice, with one mean-value k-point and smooth cutoffs centred on 510 eV (HSE06 and HISS) and 540 eV (DD-r²SCAN and r²SCAN). Each charge's start came from a search of many sites, shapes and spins in r²SCAN and HSE06, on an earlier build. HSE06 relaxed those starts. To find two states that a downhill path joins, one charge's structure is then given the other charge and relaxed. Each method relaxed both states at those spins, and followed each along the line through the minima, with closed shells kept unpolarised. Lower electronic states were searched for at both minima's structures, and not at the other points. The points take a looser SCF tolerance than the default, which moved a test's energy by under 0.2 meV. Where the carrier leaves its orbital on the defect, the difference of the two curves is extended as a straight line. Levels have Kumagai and Oba's correction (Phys. Rev. B 89, 195205), and count from that method's own band edges. The ions beyond the cell are added, as a second vibration that a point charge displaces, to the relaxation energies, Huang–Rhys factors, light, barriers and cross-sections. Cross-sections follow Alkauskas, Yan and Van de Walle (Phys. Rev. B 90, 075202), on each method's anharmonic curves. All take HSE06's electron–phonon coupling with the bands within 26 meV of the edge, uncorrected for the cell's charge, and a point charge's Sommerfeld factor at HSE06's harmonic mean mass. That analysis is by our own code. There is no spin–orbit coupling, dispersion term, vibrational entropy or narrowing of the gap by vibrations.", "lab_check": {"result": "This kind missed most of the marks that were set before it was compared with measurements. Only its levels passed. The figures are HSE06's, mostly for Si, Ge and GaN, and no gate oxide or silicon nitride was checked.", "levels": "Passed in HSE06 and DD-r²SCAN, and missed in the other two. 55 of 57 were found, and missed by 0.13 eV on average (10% of the gap), and by up to 0.67. DD-r²SCAN's missed by 0.13, HISS's by 0.18 and r²SCAN's by 0.28. Differences within a host missed by 0.14 eV, which is 90% of their mean size, though those over 0.2 eV had the right sign in 93% of pairs. The only three in oxides (Ga₂O₃ and ZnO) were all about 0.4 eV too shallow (34 to 71% of their depth). HSE06's gaps of GaN and AlN are 8% too narrow, and the other hybrids' 5 to 16% too wide. Oxides' gaps may be further off.", "relaxation_energies": "Missed. 20 were too large by 0.17 eV on average (53% of the measured mean), as an offset and not a factor, and the other hybrids' were larger still. In GaN about 0.07 eV of that comes from how the measured ones are defined. Changes within a host were good to 28%, and those over 0.1 eV had the right sign in 96% of pairs. Ten phonon energies were 37% too low, largely as they leave out the ions beyond the cell.", "light": "Missed. All 16 energies were too low, by 0.45 eV on average (17%; DD-r²SCAN's missed by 12% and HISS's by 11%) and by up to 1.3 in ZnO, though changes over 0.2 eV within a host all had the right sign. Ten widths in GaN were within 11% on average, but their order was unreliable.", "cross_sections": "Missed badly. 30 of 44 got a value. The 16 that release under three times their relaxation energy were off by a median factor of 10, and by up to 10⁵. The other 14 were off by a median factor of about 6,000, and by up to 10¹⁰ or more, nearly all too low, as were all 7 at attractive centres.", "barriers": "Missed. The cross-sections' own had a value for only 11, which missed by 0.02 eV on average, or as much as their size. Of the 16 classical barriers on the curves, 8 were under 0.1 eV, and the rest were 0.12 to 2.3 eV. So a high barrier or a small cross-section here doesn't show that the real capture is slow."}, "known_error": "A random sample, of 69 levels of 25 defects, was repeated in HSE06 in a cell about twice as large, at one k-point. In gaps over 2 eV the levels moved by 0.3% of the gap on average, the relaxation energies by 1.5% of their mean and the barriers by 5% of theirs. In narrower gaps those were 1.3%, 7% and 27%, the last mostly in a few cases. Cross-sections typically moved under twofold, but at worst by over 10⁵ (in Ge). By the later, fuller set of those repeats, about one in nine distances between the minima, and one in seven Huang–Rhys factors, moved by 10% or more. Searching 26 crossings in all coordinates changed their barriers by about 20% of their mean, and lowered 5 by over 0.1 eV. In a small cell, VASP's HSE06 repeated 172 sums of the two relaxation energies to 0.3% of their mean in the wider gaps, and to 0.5% in the narrower. In one more it ended in another electronic state, and was 55% higher. A barrier that rests on an extended curve is rough. Searching 61 defects again, with three times the random moves, found a lower state at 7 of their 183 stable charges (4%).", "definitions": "Q is the mass-weighted distance along the straight line from the higher charge's minimum (x = 0) to the lower's (x = 1). A charge's relaxation energy is its energy at the other's structure above its own minimum. Its phonon energy is from the cell's curvature along Q about that minimum, and its Huang–Rhys factor counts the phonons in its relaxation. A barrier on the curves is the least classical energy at which the two states meet, with the carrier at its band's edge. Tunnelling or a crossing off the line can make a real activation energy far lower, and a repulsive centre's field adds to it. Marcus's is (released − λ)²/4λ, for the mean relaxation energy λ, where the two are within twofold. A capture is inverted if it releases more than the final charge's relaxation energy. Light's energies are vertical ones, between the level and that band's edge. They're given where they lie in the gap and both charges keep the carrier on the defect, and don't show that it glows. A width is at half height, for a Gaussian. It takes one vibration along the line for all those in the cell, and so is narrower than they would give wherever soft and stiff ones both take part. A cross-section is for direct capture by many phonons alone, into one final structure, and is the coefficient over √(3kT/m), with the density-of-states mass. It leaves out capture through excited or hydrogen-like states, other vibrations, Auger capture and light, so a real one can be far larger. The carrier is taken to be in its band, though many oxides trap holes by themselves. A host's atom between the sites, with an empty site beside it, has sometimes just swung aside by about 1 Å, with its bonds whole. A small v is a vacancy.", "notes_with_values_in_HSE06_unless_they_name_another_method": ["Some of these results are doubtful; see the notes after them."], "band_gap_eV": {"HSE06": 3.02, "DD-r²SCAN": 4.08, "HISS": 4.04, "r²SCAN": 1.79}, "level_above_valence_band_eV": {"HSE06": 1.04, "DD-r²SCAN": 1.61, "HISS": 1.58, "r²SCAN": 0.08}, "distance_between_the_minima_u½Å": {"HSE06": 3.12, "DD-r²SCAN": 3.14, "HISS": 3.09, "r²SCAN": 3.36}, "longest_move_of_an_atom_Å": {"HSE06": 0.27, "DD-r²SCAN": 0.29, "HISS": 0.26, "r²SCAN": 0.31}, "part_of_each_relaxation_energy_from_ions_beyond_the_cell_eV": 0.26, "states": [{"charge": 2, "net_spin_μB": 1, "structure_in_HSE06": "One O lies between the sites, with 1 O at 1.30 Å and 1 In at 2.37 Å. One Ga lies on a 5-fold site of Zn, with 5 O at 1.88 to 2.04 Å. A 5-fold site of Zn is empty, 1.32 Å from the O and 3.14 Å from the Ga. A 4-fold site of O is empty, 1.33 Å from the O and 4.85 Å from the Ga. The two empty sites are 1.98 Å apart. Those two atoms are 4.23 Å apart.", "relaxation_is_a_rough_one_from_an_extended_curve_in": "r²SCAN", "relaxation_energy_eV": {"HSE06": 1.32, "DD-r²SCAN": 1.46, "HISS": 1.57, "r²SCAN": 1.0}, "phonon_energy_meV": {"HSE06": 32, "DD-r²SCAN": 33, "HISS": 34, "r²SCAN": 26}, "Huang_Rhys_factor": {"HSE06": 36.0, "DD-r²SCAN": 40.0, "HISS": 42.0, "r²SCAN": 33.0}}, {"charge": 1, "net_spin_μB": 0, "structure_in_HSE06": "One O lies between the sites, with 1 O at 1.46 Å and 1 In at 2.10 Å. One Ga lies on a 5-fold site of Zn, with 5 O at 1.88 to 2.03 Å. A 5-fold site of Zn is empty, 1.47 Å from the O and 3.14 Å from the Ga. A 4-fold site of O is empty, 1.13 Å from the O and 4.85 Å from the Ga. The two empty sites are 1.98 Å apart. Those two atoms are 4.46 Å apart.", "relaxation_energy_eV": {"HSE06": 1.56, "DD-r²SCAN": 1.64, "HISS": 1.71, "r²SCAN": 1.32}, "phonon_energy_meV": {"HSE06": 35, "DD-r²SCAN": 36, "HISS": 37, "r²SCAN": 28}, "Huang_Rhys_factor": {"HSE06": 41.0, "DD-r²SCAN": 42.0, "HISS": 42.0, "r²SCAN": 41.0}}], "electron_capture": {"reaction": "Ga_Zn–v_Zn(+2) + e⁻ → Ga_Zn–v_Zn(+1)", "centre": "attractive", "energy_released_eV": {"HSE06": 1.98, "DD-r²SCAN": 2.47, "HISS": 2.47, "r²SCAN": 1.72}, "barrier_rests_on_an_extended_curve_in": "r²SCAN", "barrier_on_the_curves_eV": {"HSE06": 0.03, "HISS": 0.09, "r²SCAN": 0.03}, "Marcus's_barrier_eV": {"HSE06": 0.05, "DD-r²SCAN": 0.14, "HISS": 0.1, "r²SCAN": 0.07}, "emitted_light_eV": {"HSE06": 0.42, "DD-r²SCAN": 0.83, "HISS": 0.76, "r²SCAN": 0.4}, "its_width_at_0_K_eV": {"DD-r²SCAN": 0.59}, "absorbed_light_that_frees_the_carrier_eV": {"DD-r²SCAN": 3.93, "HISS": 4.04}, "doubts_on_the_cross_section": "An attractive centre often captures much faster through its hydrogen-like states.", "direct_multiphonon_cross_section_at_300_K_cm²": {"HSE06": 5.7e-15, "DD-r²SCAN": 6.2e-16, "HISS": 1.1e-15, "r²SCAN": 6.6e-15}, "its_range_among_the_hybrids_in_decades": 1.0, "in_HSE06": {"coupling_eV_per_u½Å": 0.009, "coupling_taken_at": "Ga_Zn–v_Zn(+1)", "Sommerfeld_factor_at_300_K": 14.0, "coefficient_at_300_K_cm³_per_s": 1.3e-07, "cross_section_cm²": {"150 K": 9.2e-15, "450 K": 4.2e-15}, "its_activation_energy_near_300_K_eV": -0.02}}, "hole_capture": {"reaction": "Ga_Zn–v_Zn(+1) + h⁺ → Ga_Zn–v_Zn(+2)", "centre": "repulsive", "energy_released_eV": {"HSE06": 1.04, "DD-r²SCAN": 1.61, "HISS": 1.58, "r²SCAN": 0.08}, "barrier_rests_on_an_extended_curve_in": "DD-r²SCAN and r²SCAN", "barrier_on_the_curves_eV": {"HSE06": 0.02, "DD-r²SCAN": 0.01, "HISS": 0.0}, "Marcus's_barrier_eV": {"HSE06": 0.03, "DD-r²SCAN": 0.0, "HISS": 0.0, "r²SCAN": 0.25}, "emitted_light_eV": {"DD-r²SCAN": 0.16}, "absorbed_light_that_frees_the_carrier_eV": {"HSE06": 2.6, "DD-r²SCAN": 3.25, "HISS": 3.29, "r²SCAN": 1.39}, "doubts_on_the_cross_section": "With the coupling at Ga_Zn–v_Zn(+1) instead, HSE06 gives 1.1e-19 cm².", "direct_multiphonon_cross_section_at_300_K_cm²": {"HSE06": 1.2e-18, "DD-r²SCAN": 2.3e-18, "HISS": 2.3e-18, "r²SCAN": 2.3e-22}, "its_range_among_the_hybrids_in_decades": 0.3, "in_HSE06": {"coupling_eV_per_u½Å": 0.012, "coupling_taken_at": "Ga_Zn–v_Zn(+2)", "Sommerfeld_factor_at_300_K": 0.00055, "coefficient_at_300_K_cm³_per_s": 9.9e-12, "cross_section_cm²": {"150 K": 1.2e-19, "450 K": 3.4e-18}, "its_activation_energy_near_300_K_eV": 0.07}}, "agreement_between_methods": {"the_level_lies": {"in the gap's lower half": "HSE06, DD-r²SCAN, HISS and r²SCAN"}, "the_lower_barrier_on_the_curves_is": {"neither, within 0.05 eV or both too high": "HSE06", "the hole's": "DD-r²SCAN and HISS", "the electron's": "r²SCAN"}, "the_electron's_capture_is": {"inverted": "HSE06, DD-r²SCAN, HISS and r²SCAN"}, "the_hole's_capture_is": {"not inverted": "HSE06 and r²SCAN", "inverted": "DD-r²SCAN and HISS"}, "range_of_λ_among_the_hybrids_as_percent_of_its_mean": 13}, "atoms_in_HSE06": {"orbital_that_takes_the_carrier": "By Löwdin's projections at x = 0.5 and one k-point, which can make like atoms differ, it has 52% on O1 (mostly p) and 30% on O2 (mostly p), and 1% on the half of the atoms that is furthest from the defect.", "bonds_and_near_distances_that_change_most_Å_from_+2_to_+1": ["In1–O1 2.369 → 2.104", "Zn1–O2 2.214 → 2.040", "O1–O2 1.305 → 1.461", "O5–O2 2.959 → 3.070", "Ga2–O2 2.037 → 1.930", "O8–O2 3.174 → 3.274", "Ga3–O13 2.314 → 2.229", "Zn1–O12 2.207 → 2.267", "O8–O7 3.614 → 3.665"], "columns": "atom | place at x = 0, in Å from the defect's middle | move to x = 1, in Å | moments at x = 0 and 1, in μB | Bader charges likewise", "nearest_atoms": ["O1 | 0.96 -0.13 -0.87 | 0.02 0.13 -0.24 | 0.56 0.00 | -0.29 -0.66", "Ga1 | -1.41 -0.59 2.61 | -0.01 0.01 0.00 | 0.00 0.00 | 2.01 2.01", "O2 | 1.77 -0.43 0.11 | 0.02 -0.01 -0.08 | 0.34 0.00 | -0.49 -0.75", "O3 | -3.06 0.32 2.52 | -0.01 0.00 0.00 | 0.00 0.00 | -1.35 -1.35", "O4 | -1.46 -2.47 2.53 | 0.00 0.00 0.01 | 0.00 0.00 | -1.35 -1.35", "O5 | 0.25 0.32 2.54 | -0.02 0.02 0.02 | 0.00 0.00 | -1.32 -1.32", "O6 | -1.37 -0.56 4.60 | -0.01 0.00 0.01 | 0.00 0.00 | -1.32 -1.32", "O7 | -1.61 -0.71 0.58 | -0.01 0.00 0.01 | 0.00 0.00 | -1.32 -1.32", "O8 | 0.31 2.35 0.56 | -0.02 0.06 0.04 | 0.01 0.00 | -1.31 -1.31", "In1 | 2.02 -0.65 -2.92 | -0.02 0.00 0.10 | 0.01 0.00 | 1.97 1.96", "In2 | 0.24 2.44 -2.95 | 0.03 -0.05 0.08 | 0.00 0.00 | 1.94 1.95", "In3 | -1.54 -0.67 -3.10 | 0.04 0.00 0.06 | 0.00 0.00 | 1.95 1.95", "O9 | 1.81 1.28 -3.73 | 0.02 0.01 -0.02 | 0.00 0.00 | -1.28 -1.29", "O10 | 0.26 -1.47 -3.87 | 0.00 -0.02 -0.04 | 0.00 0.00 | -1.30 -1.31", "O11 | 1.90 -2.52 -1.83 | 0.01 -0.10 -0.04 | 0.02 0.00 | -1.29 -1.30", "Zn1 | 1.85 -2.64 0.14 | -0.01 0.16 -0.05 | 0.02 0.00 | 1.37 1.37", "Ga2 | 3.60 0.46 0.15 | -0.10 -0.03 -0.02 | 0.01 0.00 | 1.99 1.99", "O12 | 1.95 -2.38 2.33 | 0.00 0.02 0.02 | 0.00 0.00 | -1.33 -1.33", "O13 | 1.84 -0.61 -6.13 | -0.01 0.01 -0.06 | 0.00 0.00 | -1.33 -1.33", "Ga3 | 1.84 -0.60 -8.45 | 0.00 0.00 0.03 | 0.00 0.00 | 1.99 1.99"]}, "curves_in_HSE06": {"columns": "x | Q in u½Å | the cell's energy in eV above its own minimum, of Ga_Zn–v_Zn(+2) | of Ga_Zn–v_Zn(+1). Brackets mark a point that the curve leaves out, as one charge's electrons are changing their state there or before it, and a dash one that wasn't obtained.", "points": ["-1.42 | -4.44 | 2.598 | –", "-1.05 | -3.28 | 1.403 | (4.533)", "-0.69 | -2.16 | 0.605 | (3.385)", "-0.34 | -1.07 | 0.146 | 2.278", "0.00 | 0.00 | 0.000 | 1.300", "0.25 | 0.78 | 0.075 | 0.744", "0.50 | 1.56 | 0.294 | 0.337", "0.75 | 2.34 | 0.638 | 0.086", "1.00 | 3.12 | 1.056 | 0.000", "1.32 | 4.12 | (1.536) | 0.148", "1.64 | 5.12 | – | 0.610", "1.97 | 6.13 | – | 1.408", "2.30 | 7.17 | – | 2.605"]}, "host_crystal": {"primitive_cell_Å": ["6.6346 0.0248 0.0275", "-1.6479 2.8543 0.0000", "1.6985 0.9806 8.6074"], "supercell_matrix": [[-2, -3, 1], [0, 3, -1], [-1, -3, -1]], "nearest_image_Å": 13.2, "means_over_directions_in_r²SCAN": {"optical_permittivity": 4.05, "static_permittivity": 11.9, "mean_longitudinal_optical_phonon_meV": 70}, "masses_of_one_band_and_valley_in_HSE06": {"electron": {"density_of_states": 0.25, "harmonic_mean": 0.25}, "hole": {"density_of_states": 2.1, "harmonic_mean": 1.7}}}, "notes_on_the_results": {"notes_with_values_in_HSE06_unless_they_name_another_method": ["Ga_Zn–v_Zn(+1) is never the lowest charge (a negative U), by at least 0.08 eV: +2 and -1 are equal at 0.96 eV from the valence band's edge."]}, "run_times": ["HSE06 relaxation and search for lower electronic states in our DFT code, 3 runs (167 atoms): 22 to 45 s each on one H100.", "HSE06 in our DFT code: both charges' relaxations, the points of both curves, and the searches for lower electronic states (167 atoms): 209 s on one H100.", "HSE06 relaxation of the perfect supercell, and band edges in the primitive cell, in our DFT code (168 atoms): 20 s on one H200.", "HSE06 electron–phonon couplings with the band edges in our DFT code (167 atoms): 175 s on one H100.", "DD-r²SCAN in our DFT code: both charges' relaxations, the points of both curves, and the searches for lower electronic states (167 atoms): 308 s on one H100.", "DD-r²SCAN relaxation of the perfect supercell, and band edges in the primitive cell, in our DFT code (168 atoms): 27 s on one H200.", "HISS in our DFT code: both charges' relaxations, the points of both curves, and the searches for lower electronic states (167 atoms): 309 s on one H100.", "HISS relaxation of the perfect supercell, and band edges in the primitive cell, in our DFT code (168 atoms): 41 s on one H200.", "r²SCAN in our DFT code: both charges' relaxations, the points of both curves, and the searches for lower electronic states (167 atoms): 1,024 s on 32 vCPUs (Intel Xeon 6975P-C).", "r²SCAN relaxation of the perfect supercell, and band edges in the primitive cell, in our DFT code (168 atoms): 18 s on 32 vCPUs (AMD EPYC)."]}